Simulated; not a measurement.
{"formula": "CsMnNpCl6", "space_group": "Imma", "property": "orbital make-up of the electronic states", "method": {"name": "r²SCAN+U (U = 1.7 eV on Mn and 1 eV on Np), with Löwdin's projections of the states", "program": "dft", "known_error": "We haven't tested it with a U on an f shell, and without a U another choice of orbitals often changes a share by 10 to 60% of itself, and typically moves a centre by 0.1 eV, or by 0.3 for an early metal's d and 0.7 for a metal's p."}, "notes": ["The DFT code projects the states on free atoms' orbitals, made orthogonal by Löwdin's method, and our own script averages over energy, so counts and shares are approximate.", "A shell's centre is the mean energy of the middle 80% of its filled states, over all its element's atoms, and its marks are the means around their 10% and 90% points. Its count includes its share of the bonds, so a formally empty shell has one too.", "Energies are from the valence-band top, and states are counted down to −12 eV, or −17 for Cs 5p, Np 6d and Cl 3p. A shell may have gaps between its marks, so its centre is a mean and needn't be a level. Weight in a distant band can pull a mark far out, and the centre too.", "The U lowers the filled states of the shell that it acts on and raises the empty ones, so these figures depend on its size.", "In reality the 5f states of Np are much changed by spin–orbit coupling and by correlation, which are left out, so their figures are only a rough guide.", "The shares of the highest filled and the lowest empty state are means over any states that are degenerate with them. Those within 0.3 eV can differ, since a flatter band nearby can outweigh that state.", "The rest of the states lies in shells that aren't named, such as most elements' outer s, or in no orbital, as between the atoms. Most metals' empty p shells aren't projected on, so their neighbours' counts and shares take in part of that weight.", "The empty d shell of Cs isn't projected on, so the other atoms' shares take in part of that weight.", "The d shell of Np is wide enough to take in part of the neighbours' states, so its weight in the filled states can be too high.", "These states are calculated without spin–orbit coupling, which would split Cs 5p.", "The remaining notes are on the crystal's structure and ground state.", "The ground state's moments on neptunium are the spins alone, without the orbital moments that spin–orbit coupling brings. The real moments on neptunium, and their order, may be quite different, or they may vanish.", "In our tests on five chlorides and bromides, the gap in r²SCAN with a U was up to 1.5 eV too narrow.", "With spin–orbit coupling a gap in r²SCAN+U is usually too narrow, so it needn't be nearer the real one than the gap without.", "r²SCAN+U can choose the wrong magnetic order, or give one to a crystal that really has none."], "caution": "The crystal's structure or ground state is in some doubt; see the notes after the results.", "structure": {"cell": {"a": 9.446, "b": 10.004, "c": 13.713}, "sites": [["Cs", "4e", 0, 0.25, 0.5385], ["Mn", "4c", 0.25, 0.25, 0.25], ["Np", "4a", 0, 0, 0], ["Cl", "4e", 0, 0.25, 0.2885], ["Cl", "4e", 0, 0.25, 0.9106], ["Cl", "16j", 0.2253, 0.0668, 0.1175]], "relaxed_in": "r²SCAN+U (U = 1.7 eV on Mn and 1 eV on Np)", "starting_structure": "a calculated one from the Alexandria database"}, "values": {"filled_shells": {"Cs 5p": {"electrons_per_atom": 6.0, "centre_eV": -8.42, "lower_mark_eV": -8.5, "upper_mark_eV": -8.4}, "Mn 3d": {"electrons_per_atom": 5.2, "centre_eV": -3.63, "lower_mark_eV": -4.9, "upper_mark_eV": -1.5}, "Np 6d": {"electrons_per_atom": 1.6, "centre_eV": null, "lower_mark_eV": null, "upper_mark_eV": -2.8}, "Np 5f": {"electrons_per_atom": 4.2, "centre_eV": -0.39, "lower_mark_eV": -2.0, "upper_mark_eV": -0.2}, "Cl 3p": {"electrons_per_atom": 5.5, "centre_eV": -3.16, "lower_mark_eV": -4.5, "upper_mark_eV": -2.1}}, "shares_within_0.3_eV_of_the_valence_band_top_percent": {"Np 5f": 89, "Cl 3p": 10, "the rest": 1}, "shares_within_0.3_eV_of_the_conduction_band_bottom_percent": {"Np 5f": 93, "Cl 3p": 2, "Np 6d": 2, "Mn 3d": 1, "the rest": 2}, "shares_of_the_highest_filled_state_percent": {"Np 5f": 84, "Cl 3p": 15}, "shares_of_the_lowest_empty_state_percent": {"Np 5f": 96, "the rest": 3}}, "ground_state": {"method": "r²SCAN+U", "program": "dft", "energy_above_hull_meV_per_atom": 92, "magnetic_order": "antiferromagnetic"}, "notes_on_the_results": {"notes": ["Part of Np 6d lies far down, among the s bands, which pull its lower mark down to −15.4 eV, and can pull its centre too, which comes out at −5.79 eV, so neither is given as a value.", "The highest energy at which Cs 5p holds most of the states is −8.34 eV, and the next band begins 2.65 eV above that.", "The remaining notes are on the crystal's structure and ground state.", "The electrons with a U may settle in several states, and this is the lowest that a search found in this cell.", "The ground state's band edges weren't searched for again with spin–orbit coupling, so its gap with that may be too wide."]}, "run_times": {"this_property": ["r²SCAN+U single point with density of states (36 atoms, 3×3×3 k-mesh, 144-point k-mesh for the density of states, spin-polarised): 8.2 min on 16 vCPUs (AMD EPYC)."]}}